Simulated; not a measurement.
{"formula": "Sr2Au3Sn", "space_group": "Imm2", "property": "plasma frequency and Fermi velocity", "method": {"name": "r²SCAN", "program": "The DFT code and BoltzTraP2 26.3.1", "known_error": "In our tests on 28 metals, its plasma frequencies missed the measured ones by 13% in the median and were mostly too high, most of all in the magnets Fe and FeSn, at 1.7 and 2.6 times the measured."}, "notes": ["BoltzTraP2 interpolated the bands from 554 irreducible k-points. The sums over the Fermi surface are at 300 K, without spin–orbit coupling. The plasma frequency is Drude's, unscreened. All electrons are taken to have one mean free path λ, which isn't calculated. Correlations that make electrons heavier are left out."], "structure": {"cell": {"a": 4.452, "b": 4.45, "c": 16.838}, "sites": [["Sr", "2a", 0, 0, 0], ["Sr", "2b", 0, 0.5, 0.2679], ["Au", "2a", 0, 0, 0.4257], ["Au", "2a", 0, 0, 0.5865], ["Au", "2b", 0, 0.5, 0.8325], ["Sn", "2b", 0, 0.5, 0.6706]], "relaxed_in": "r²SCAN", "starting_structure": "a calculated one from the Alexandria database"}, "values": {"plasma_frequency_eV": 3.98, "rms_fermi_velocity_1e5_m_per_s": 5.59, "resistivity_times_mean_free_path_1e-16_ohm_m2": 19.5, "lowest_plasma_frequency_eV": 3.57, "highest_plasma_frequency_eV": 4.25, "resistivity_times_mean_free_path_along_best_axis_1e-16_ohm_m2": 17.2, "resistivity_times_mean_free_path_along_worst_axis_1e-16_ohm_m2": 23.4}, "ground_state": {"method": "r²SCAN", "program": "dft", "energy_above_hull_meV_per_atom": 85, "magnetic_order": "none"}, "notes_on_the_results": {"notes": ["The plasma frequency is 4.25 eV along b, 4.08 along a and 3.57 along c, with a root mean square of 3.98. On their own k-mesh, these sums have 0.54 states per eV and atom at the Fermi level.", "The resistivity times λ is 17.2 × 10⁻¹⁶ Ω m² along b, 18.8 along a and 23.4 along c, with a harmonic mean of 19.5.", "The remaining notes are on the crystal's structure and ground state.", "Another structure of this formula, one from Alexandria in space group Pmm2, lies 50 meV per atom below the crystal."]}, "run_times": {"this_property": ["r²SCAN single point with band energies (6 atoms, 320 k-points, bands at 98 k-points): 40 s on 4 vCPUs (Intel Xeon).", "r²SCAN single point with band energies, 4 runs (6 atoms, 320 k-points): from 12 s (bands at 214 k-points) to 25 s (bands at 320 k-points) on 16 vCPUs (Intel Xeon), summing to 84 s.", "BoltzTraP2, band interpolation and Boltzmann transport, 3 runs (6 atoms, 5 bands): from 6 s (98 irreducible k-points) to 7 s (214 irreducible k-points) on 4 vCPUs (AMD EPYC), summing to 19 s.", "Together these used 26 vCPU-minutes."]}}